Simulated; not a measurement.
{"formula": "BiScS3", "space_group": "P2_1/m", "property": "point defect", "of": {"defect": "Zr on Sc's site"}, "method": {"name": "r²SCAN+rVV10 supercell at one k-point, searched from several starting structures in PBEsol, corrected for its size, and set against HSE06's band edges", "program": "VASP 6.6.1, with our DFT code for the band edges and the permittivity, and pydefect 0.10.1 for the correction"}, "notes": ["Charges from +1 to −1 were calculated, in a supercell of 50 atoms whose images lie 10.0 Å apart. There, at one mean-value k-point, away from Γ, VASP relaxed ten defect structures with PBEsol, and then, with r²SCAN+rVV10, the best at each charge that the defect held. A relaxation stops, often at its first step in the second functional, once it is predicted to gain under 4 meV more in the first or 8 meV in the second, and that gain is counted. One that runs out of steps may have up to 50 meV left. The size correction (after Kumagai and Oba) uses a static permittivity of 13 to 47 by axis.", "Only the nearest neighbours are listed, so longer bonds may be left out.", "The remaining notes are on the crystal's structure and ground state.", "Without spin–orbit coupling, the gap in r²SCAN+rVV10 of a compound of Pb, Bi or Po can be far wider than the real one, as it is in PbTe and Bi₂Te₃.", "With spin–orbit coupling a gap in r²SCAN+rVV10 is usually too narrow, so it needn't be nearer the real one than the gap without."], "caution": "Some of these results are doubtful; see the notes after them.", "structure": {"cell": {"a": 6.365, "b": 3.831, "c": 10.6, "beta": 103.85}, "sites": [["Bi", "2e", 0.1316, 0.25, 0.1599], ["Sc", "2e", 0.2622, 0.25, 0.5174], ["S", "2e", 0.5184, 0.25, 0.3557], ["S", "2e", 0.7262, 0.25, 0.9698], ["S", "2e", 0.9536, 0.25, 0.6301]], "relaxed_in": "r²SCAN+rVV10", "starting_structure": "a calculated one from the Alexandria database"}, "values": {"host_band_gap_eV": 1.81, "stable_charges": [1, 0], "transition_levels": [{"charges": "+1/0", "above_valence_band_eV": 1.8, "below_conduction_band_eV": 0.01, "kind": "shallow donor"}], "formation_energy_with_fermi_level_at_valence_band_top_eV": {"+1": -1.09, "0": 0.7}, "formation_energy_with_fermi_level_in_mid_gap_eV": -0.19, "growth_for_these_energies": {"favours_the_defect": "most", "chemical_potentials_from_elements_at_0_K_eV": {"Zr": -3.88, "Sc": -4.4}, "in_equilibrium_with": ["the phases into which the crystal would decompose, in its place", "elemental Bi", "solid Bi₂S₃ from the Materials Project", "solid Sc₂S₃ from the Materials Project", "solid ZrS₂ from the Materials Project"]}}, "ground_state": {"method": "r²SCAN+rVV10", "program": "our DFT code", "energy_above_hull_meV_per_atom": 50, "magnetic_order": "none"}, "notes_on_the_results": {"notes": ["Aligned by the mean electrostatic potential, HSE06's valence-band top lies 0.22 eV below r²SCAN+rVV10's, and its conduction-band bottom 0.24 eV above r²SCAN+rVV10's, whose gap is 1.35 eV with the supercell's settings. These values leave out spin–orbit coupling, which narrows the ground state's gap by 0.29 eV. Unless it is said below, a deep level stays put while those edges move, so its depth changes by that edge's shift.", "The level (+1/0) is shallow: no deeper state of its electron was found by a search that began in PBEsol, and a hydrogen-like model with a calculated band mass of 0.66 free-electron masses binds it by roughly 0.014 eV.", "At a charge of +1, it has 6 S at 2.52 to 2.64 Å, where Sc had 6 S at 2.53 to 2.64 Å.", "These energies put the crystal 50 meV per atom above its competing phases of other formulas, so it is taken as level with them, which narrows the chemical potentials' range or fixes them.", "Where Zr has a partly filled d or f shell, its levels are less sure, since r²SCAN misplaces such a shell. At a charge of −1 the extra electrons spread widely from each of the search's usual starting structures that settled in PBEsol, whose conduction band lies too low. So four distorted starting structures were relaxed again at a k-point where that band lies 0.54 eV higher. None gave a settled structure with those electrons localised in the gap. A DX centre isn't ruled out.", "With the Fermi level less than 1.09 eV above the valence-band top its energy is below zero, so it would form until it had pushed the Fermi level back."], "on_the_method": {"known_error": "Twenty donors' levels were 0.15 eV from measured ones on average, but the seven deeper than 0.1 eV were 0.4 off and the worst 1.4; formation energies were 0.5 eV off for Schottky and Frenkel pairs, nearly all in halides, and a like calculation of neutral oxygen vacancies was 0.8 eV off."}}, "run_times": {"this_property": ["Our DFT code, r²SCAN single point, 2 runs (10 atoms): 9 s (36 k-points) and 20 s (150 k-points) on 4 vCPUs (AMD EPYC).", "Our DFT code, r²SCAN single point with band energies (10 atoms, 36 k-points, bands at 101 k-points): 8 s on 16 vCPUs (AMD EPYC).", "Our DFT code, r²SCAN single point with band energies, 2 runs (10 atoms, 36 k-points): 10 s (bands at 24 k-points) and 13 s (bands at 10 k-points) on 4 vCPUs (AMD EPYC).", "Our DFT code, HSE06 single point with band energies (10 atoms, 60 k-points, bands at 1 k-point): 2.0 min on 16 vCPUs (AMD EPYC).", "Our DFT code, r²SCAN single point with band energies (10 atoms, 80 k-points, bands at 4 k-points): 11 s on 4 vCPUs (AMD EPYC).", "Our DFT code, r²SCAN DFPT Γ-point phonons, permittivity and Born charges with their ground state (10 atoms, 60 k-points, further k-points of its own for the field's response): 32 s on 16 vCPUs (AMD EPYC).", "pydefect, finite-size charge corrections, 9 runs: 2 to 3 s each on 4 vCPUs (AMD EPYC), summing to 21 s.", "Its runs, timed or not, include those on the perfect crystal, and any on an element, but not those behind its hull of competing phases."]}}